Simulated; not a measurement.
{"formula": "Sn(OH)Cl", "space_group": "C2/m", "property": "orbital make-up of the electronic states", "method": {"name": "r²SCAN+rVV10, with Löwdin's projections of the states", "program": "our DFT code", "known_error": "In our tests on 61 crystals, our DFT code and VASP agreed within 0.05 eV on a centre and 1 point on a share nine times in ten, but another choice of orbitals often changes a share by 10 to 60% of itself, and typically moves a centre by 0.1 eV, or by 0.3 for an early metal's d and 0.7 for a metal's p."}, "notes": ["Our DFT code projects the states on free atoms' orbitals, made orthogonal by Löwdin's method, and our own script averages over energy, so counts and shares are approximate.", "A shell's centre is the mean energy of the middle 80% of its filled states, over all its element's atoms, and its marks are the means around their 10% and 90% points. Its count includes its share of the bonds, so a formally empty shell has one too.", "What a shell has below the lowest energy that is counted, as in the 2s bands of N, O and F, is left out, so its count can be short.", "Energies are from the valence-band top, and states are counted down to −12 eV, or −17 for Sn 5s. A shell may have gaps between its marks, so its centre is a mean and needn't be a level. Weight in a distant band can pull a mark far out, and the centre too.", "The shares of the highest filled and the lowest empty state are means over any states that are degenerate with them. Those within 0.3 eV can differ, since a flatter band nearby can outweigh that state.", "The rest of the states lies in shells that aren't named, such as most elements' outer s, or in no orbital, as between the atoms.", "These states are calculated without spin–orbit coupling, which would split Sn 5p.", "The remaining notes are on the crystal's structure and ground state.", "The gap in r²SCAN+rVV10 is typically 20 to 30% too narrow, by our tests."], "structure": {"cell": {"a": 10.932, "b": 3.823, "c": 7.423, "beta": 118.23}, "sites": [["Sn", "4i", 0.1576, 0, 0.2552], ["O", "4i", 0.2029, 0, 0.5774], ["H", "4i", 0.1243, 0, 0.6045], ["Cl", "4i", 0.4556, 0, 0.2316]], "relaxed_in": "r²SCAN+rVV10", "starting_structure": "a calculated one, made by putting other elements into a structure from the Materials Project or the Crystallography Open Database and relaxing it with the learned potential PET-OMat"}, "values": {"filled_shells": {"Sn 5s": {"electrons_per_atom": 1.8, "centre_eV": -4.21, "lower_mark_eV": -8.1, "upper_mark_eV": -0.5}, "Sn 5p": {"electrons_per_atom": 1.1, "centre_eV": -3.44, "lower_mark_eV": -6.3, "upper_mark_eV": -0.7}, "O 2p": {"electrons_per_atom": 5.0, "centre_eV": -4.96, "lower_mark_eV": -8.2, "upper_mark_eV": -1.9}, "H 1s": {"electrons_per_atom": 0.3, "centre_eV": -7.14, "lower_mark_eV": -8.5, "upper_mark_eV": -4.4}, "Cl 3p": {"electrons_per_atom": 5.5, "centre_eV": -2.5, "lower_mark_eV": -4.3, "upper_mark_eV": -1.1}}, "shares_within_0.3_eV_of_the_valence_band_top_percent": {"Sn 5s": 37, "Cl 3p": 31, "O 2p": 17, "Sn 5p": 14, "the rest": 2}, "shares_within_0.3_eV_of_the_conduction_band_bottom_percent": {"Sn 5p": 77, "Cl 3p": 3, "O 2p": 2, "Sn 5s": 2, "H 1s": 1, "the rest": 15}, "shares_of_the_highest_filled_state_percent": {"Sn 5s": 36, "Cl 3p": 32, "O 2p": 16, "Sn 5p": 13, "the rest": 2}, "shares_of_the_lowest_empty_state_percent": {"Sn 5p": 79, "H 1s": 1, "O 2p": 1, "Sn 5s": 1, "Cl 3p": 1, "the rest": 17}}, "ground_state": {"method": "r²SCAN+rVV10", "program": "our DFT code", "energy_above_hull_meV_per_atom": 23, "magnetic_order": "none"}, "run_times": {"this_property": ["Our DFT code, r²SCAN+rVV10 single point with density of states (8 atoms, 8×8×8 k-mesh, 16×16×16 k-mesh for the density of states): 45 s on 16 vCPUs (Intel Xeon)."]}}